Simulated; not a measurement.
{"formula": "AgZnAlF6", "space_group": "P-31c", "property": "point defect", "of": {"defect": "Co on Zn's site"}, "method": {"name": "r²SCAN supercell at one k-point, searched from several starting structures in PBEsol, corrected for its size, and set against HSE06's band edges", "program": "VASP 6.6.1, with our DFT code for the band edges and the permittivity, and pydefect 0.10.1 for the correction", "known_error": "Twenty-nine levels of Ti to Cu, nearly all in tetrahedral semiconductors, were 0.2 eV from measured ones on average, but both in gaps of over 3.5 eV were 0.8 too high; formation energies were 0.5 eV off for Schottky and Frenkel pairs, nearly all in halides, and a like calculation of neutral oxygen vacancies was 0.8 eV off."}, "notes": ["Charges from +3 to −1 were calculated, in a supercell of 72 atoms whose images lie 10.2 Å apart. There, at one mean-value k-point, away from Γ, VASP relaxed 23 defect structures with PBEsol, and then, with r²SCAN, the best at each charge that the defect held. A relaxation stops, often at its first step in the second functional, once it is predicted to gain under 4 meV more in the first or 8 meV in the second, and that gain is counted. One that runs out of steps may have up to 50 meV left. The size correction (after Kumagai and Oba) uses a static permittivity of 5.9 to 6.0 by axis.", "Only the nearest neighbours are listed, so longer bonds may be left out.", "The remaining notes are on the crystal's structure and ground state.", "r²SCAN puts Cu's and Ag's filled d levels too high, so such a compound's gap is typically 1 to 2 eV too narrow, and can close."], "caution": "Some of these results are doubtful; see the notes after them.", "structure": {"cell": {"a": 5.159, "c": 10.248}, "sites": [["Ag", "2b", 0, 0, 0], ["Zn", "2c", "1/3", "2/3", 0.25], ["Al", "2d", "2/3", "1/3", 0.25], ["F", "12i", 0.0313, 0.3894, 0.6501]], "relaxed_in": "r²SCAN", "starting_structure": "a calculated one from the Alexandria database"}, "values": {"stable_charges": null, "transition_levels": null, "formation_energy_with_fermi_level_at_valence_band_top_eV": null, "formation_energy_with_fermi_level_in_mid_gap_eV": null}, "ground_state": {"method": "r²SCAN", "program": "our DFT code", "energy_above_hull_meV_per_atom": 32, "magnetic_order": "none"}, "notes_on_the_results": {"notes": ["The band edges are HSE06's, by our DFT code, 4.6 eV apart. Aligned by the mean electrostatic potential, HSE06's valence-band top lies 1.14 eV below r²SCAN's, and its conduction-band bottom 0.56 eV above r²SCAN's, whose gap is 2.94 eV with the supercell's settings. Unless it is said below, a deep level stays put while those edges move, so its depth changes by that edge's shift.", "The defect's levels aren't settled, since at a charge of +3 and +2 a run didn't finish or didn't settle.", "The study goes on without counting those runs of the defect, so none of the numbers below is settled. That leaves no calculated state at a charge of +3 and +2, though one there may be stable. It may lie far lower, so any formation energy below may be far too high, and any charge beyond those that were calculated is a guess. As the Fermi level rises through the gap, the defect's charge goes from +1 to 0, then −1. (+1/0) lies 1.02 eV above the valence-band top and 3.63 eV below the conduction-band bottom. (0/−1) lies 4.43 eV above the valence-band top and 0.22 eV below the conduction-band bottom.", "At a charge of +1, with four unpaired electrons and 75% of the atoms' spin on one Co, it has 6 F at 1.99 Å, where Zn had 6 F at 2.03 Å. At a charge of 0, with three unpaired electrons and 92% of the atoms' spin on one Co, it has 6 F at 2.01 to 2.07 Å, where Zn had 6 F at 2.03 Å. At a charge of −1, with two unpaired electrons and 87% of the atoms' spin on one Co, it has 6 F at 2.08 Å, where Zn had 6 F at 2.03 Å.", "Formation energy, not settled: 0.15 eV with the Fermi level in mid-gap (−0.87 eV at the valence-band top and −0.07 eV at the conduction-band bottom), under the conditions of growth that favour the defect most, with chemical potentials, counted from the elements at 0 K, of −2.06 eV for Co and −3.10 eV for Zn, in equilibrium with solid ZnF₂ from the Materials Project and solid CoF₂ from the Materials Project. Where the energy is below zero, the defect would form until it had moved the Fermi level. These energies put the crystal 32 meV per atom above its competing phases of other formulas, so it is taken as level with them, which narrows the chemical potentials' range or fixes them.", "At a charge of +1 the defect can capture an electron from the conduction-band bottom, which frees 3.63 eV. Its luminescence isn't settled, since its levels aren't, so these numbers are only for information. The atoms then move, by 1.1 amu^½ Å in mass-weighted distance, and give 0.50 eV to phonons, so the emission peaks at 3.13 eV. Of that relaxation, 0.45 eV is the correction for the cell's size, mostly for the ions' polarisation beyond it. The motion and its forces are only those within the cell. They relax too little within the cell for the phonons' energy to be told from noise, but by a classical estimate the band is 0.38 eV wide at half its height at 300 K. As it came, that energy is 104 meV, for a Huang–Rhys factor of 4.8, which is only for information. The two states' parabolas cross 4.9 eV up, which is the classical barrier to capture without light. Any error in HSE06's gap passes into these energies.", "At a charge of +3 and +2 at least one starting structure didn't settle, or rearranged the whole cell, and is left out. Where Co has a partly filled d or f shell, its levels are less sure, since r²SCAN misplaces such a shell. (0/−1) lies inside r²SCAN's own conduction band, and is in the gap only if it really stays put while that edge moves to HSE06's."]}, "run_times": {"this_property": ["Our DFT code, r²SCAN single point, 2 runs (18 atoms): 7 s (48 k-points) and 13 s (196 k-points) on 4 vCPUs (AMD EPYC).", "Our DFT code, HSE06 single point with band energies (18 atoms, 32 k-points, bands at 2 k-points): 34 s on 16 vCPUs (Intel Xeon).", "Our DFT code, r²SCAN single point with band energies (18 atoms, 108 k-points, bands at 4 k-points): 12 s on 4 vCPUs (AMD EPYC).", "Our DFT code, r²SCAN DFPT Γ-point phonons, permittivity and Born charges with their ground state (18 atoms, 48 k-points, further k-points of its own for the field's response): 45 s on 16 vCPUs (AMD EPYC).", "pydefect, finite-size charge corrections, 18 runs: 2 to 3 s each on 4 vCPUs (AMD EPYC), summing to 45 s.", "Its runs, timed or not, include those on the perfect crystal, and any on an element, but not those behind its hull of competing phases."]}}